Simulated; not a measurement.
{"formula": "PuF3", "space_group": "P6_3/mmc", "property": "orbital make-up of the electronic states", "method": {"name": "r²SCAN+U (U = 1 eV on Pu), with Löwdin's projections of the states", "program": "dft", "known_error": "We haven't tested it with a U on an f shell, and without a U another choice of orbitals often changes a share by 10 to 60% of itself, and typically moves a centre by 0.1 eV, or by 0.3 for an early metal's d and 0.7 for a metal's p."}, "notes": ["The DFT code projects the states on free atoms' orbitals, made orthogonal by Löwdin's method, and our own script averages over energy, so counts and shares are approximate.", "A shell's centre is the mean energy of the middle 80% of its filled states, over all its element's atoms, and its marks are the means around their 10% and 90% points. Its count includes its share of the bonds, so a formally empty shell has one too.", "What a shell has below the lowest energy that is counted, as in the 2s bands of N, O and F, is left out, so its count can be short.", "Energies are from the valence-band top, and states are counted down to −12 eV. A shell may have gaps between its marks, so its centre is a mean and needn't be a level. Weight in a distant band can pull a mark far out, and the centre too.", "The U lowers the filled states of the shell that it acts on and raises the empty ones, so these figures depend on its size.", "In reality the 5f states of Pu are much changed by spin–orbit coupling and by correlation, which are left out, so their figures are only a rough guide.", "The shares of the highest filled and the lowest empty state are means over any states that are degenerate with them. Those within 0.3 eV can differ, since a flatter band nearby can outweigh that state.", "The rest of the states lies in shells that aren't named, such as most elements' outer s, or in no orbital, as between the atoms. Most metals' empty p shells aren't projected on, so their neighbours' counts and shares take in part of that weight.", "The d shell of Pu is wide enough to take in part of the neighbours' states, so its weight in the filled states can be too high.", "The remaining notes are on the crystal's structure and ground state.", "A real form can lie above another if it is made at high pressure or temperature. DFT can also misrank two forms, as r²SCAN puts rutile above anatase, and hcp Co above bcc.", "With spin–orbit coupling a gap in r²SCAN+U is usually too narrow, so it needn't be nearer the real one than the gap without.", "r²SCAN+U can choose the wrong magnetic order, or give one to a crystal that really has none."], "caution": "The crystal's structure or ground state is in some doubt; see the notes after the results.", "structure": {"cell": {"a": 4.107, "c": 7.179}, "sites": [["Pu", "2c", "1/3", "2/3", 0.25], ["F", "2b", 0, 0, 0.25], ["F", "4f", "1/3", "2/3", 0.5792]], "relaxed_in": "r²SCAN+U (U = 1 eV on Pu)", "starting_structure": "a calculated one from the Materials Project"}, "values": {"filled_shells": {"Pu 6d": {"electrons_per_atom": 0.9, "centre_eV": -6.21, "lower_mark_eV": -7.0, "upper_mark_eV": -4.7}, "Pu 5f": {"electrons_per_atom": 5.2, "centre_eV": -0.57, "lower_mark_eV": -2.5, "upper_mark_eV": 0.0}, "F 2p": {"electrons_per_atom": 5.5, "centre_eV": -5.33, "lower_mark_eV": -6.8, "upper_mark_eV": -4.2}}, "shares_within_0.3_eV_of_the_valence_band_top_percent": {"Pu 5f": 96, "F 2p": 3, "the rest": 1}, "shares_within_0.3_eV_of_the_conduction_band_bottom_percent": {"Pu 5f": 95, "F 2p": 3, "Pu 6d": 1, "the rest": 2}, "shares_of_the_highest_filled_state_percent": {"Pu 5f": 95, "F 2p": 4}, "shares_of_the_lowest_empty_state_percent": {"Pu 5f": 96, "F 2p": 1, "the rest": 3}, "other_spins_edge_below_the_valence_band_top_eV": 3.67, "other_spins_edge_above_the_conduction_band_bottom_eV": 1.74, "top_and_bottom_have_opposite_spins": false}, "ground_state": {"method": "r²SCAN+U", "program": "dft", "energy_above_hull_meV_per_atom": 15, "magnetic_order": "ferromagnetic", "kind_of_order_is_decided_in_this_method": false}, "notes_on_the_results": {"notes": ["The remaining notes are on the crystal's structure and ground state.", "The crystal lies 15 meV per atom above another structure of this formula, one built by analogy with a form of NdF₃, in space group P-3c1.", "The ground state's moments on plutonium are the spins alone, without the orbital moments that spin–orbit coupling brings. The real moments on plutonium, and their order, may be quite different, or they may vanish.", "The magnetic order is undecided, since the lowest states are too close to rank with confidence.", "The electrons with a U may settle in several states, and this is the lowest that a search found in this cell."]}, "run_times": {"this_property": ["r²SCAN+U single point with density of states (8 atoms, 196 k-points, 2,048-point k-mesh for the density of states, spin-polarised): 14 s on 16 vCPUs (AMD EPYC)."]}}